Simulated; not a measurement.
{"formula": "ZnMn3O7", "space_group": "R-3", "property": "magnetic ground state among collinear orders", "method": {"name": "r²SCAN+U (U = 1.7 eV on Mn)", "program": "dft", "known_error": "On oxides and halides with a U in our tests, it told rightly whether a magnet has a net moment or is an antiferromagnet in 158 of 184, missed measured ordered moments by 0.3 μB on average, and gave an order to 10 of 11 that really have none. Its competing phases and elements may have used one too. Put on one zero, their energies agreed within 0.13 meV per atom in nine of ten, but about one magnetic run in fifty ended in another state."}, "notes": ["The moments are spins alone, and a site's is that within a sphere whose radius is about 0.4 of its atom's shortest bond.", "A label such as O1 counts that element's sites, in the structure's order.", "In our tests on oxides, the gap in r²SCAN with a U missed measured ones by 0.5 eV on average, and was about as often too wide as too narrow."], "caution": "Some of these results are doubtful; see the notes after them.", "structure": {"cell": {"a": 7.561, "c": 14.253}, "sites": [["Zn", "6c", 0, 0, 0.1269], ["Mn", "18f", 0.0496, 0.2445, 0.6654], ["O", "6c", 0, 0, 0.2641], ["O", "18f", 0.0445, 0.2378, 0.4002], ["O", "18f", 0.0532, 0.2585, 0.9276]], "relaxed_in": "r²SCAN+U (U = 1.7 eV on Mn)", "starting_structure": "a calculated one from the Materials Project"}, "values": {"magnetic_order": "ferromagnetic", "kind_of_order_is_decided_in_this_method": true, "net_moment_μB_per_formula_unit": 9.0, "magnetisation_T": 0.89, "site_moments_μB": {"Mn": 2.62, "O1": -0.04, "O2": -0.03}, "list_of_orders": [{"order": "parallel spins", "energy_meV_per_magnetic_atom": 0}, {"order": "spins opposed in none of the Mn–Mn pairs at 2.82 Å, none at 2.87 Å and all at 5.01 Å", "energy_meV_per_magnetic_atom": 0.6}, {"order": "spins opposed in 1/3 of the Mn–Mn pairs at 2.82 Å, 1/3 at 2.87 Å and 1/6 at 5.01 Å", "energy_meV_per_magnetic_atom": 8.0}, {"order": "spins opposed in 1/3 of the Mn–Mn pairs at 2.82 Å, 1/3 at 2.87 Å and 1/3 at 5.01 Å", "energy_meV_per_magnetic_atom": 9.1}, {"order": "spins opposed in all of the Mn–Mn pairs at 2.82 Å, 1/3 at 2.87 Å and half at 5.01 Å", "energy_meV_per_magnetic_atom": 21}]}, "ground_state": {"method": "r²SCAN+U", "program": "dft", "energy_above_hull_meV_per_atom": 20}, "notes_on_the_results": {"notes": ["By their coarse meshes of k-points, the list's energies can be several meV off.", "This is the lowest state found from 15 collinear starts. The list's distances and energies, per Mn, are from rougher runs with fewer k-points, on the structure relaxed from parallel spins. With the full k-points, and relaxed only where that promised a gain, the best other state lies 0.6 meV per Mn higher. The list leaves out further states, from +9.9 up."]}}